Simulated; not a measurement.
{"formula": "Co2Nb2O7", "space_group": "C2/m", "property": "orbital make-up of the electronic states", "method": {"name": "r²SCAN+U (U = 2.3 eV on Co), with Löwdin's projections of the states", "program": "our DFT code", "known_error": "In our tests on eleven compounds of Cr to Ni, VASP's U, which acts on other orbitals than our DFT code's, gave the d states 1 to 9 points more of the valence edge, in one made the lowest empty state another band's, and moved the d states' centre up by up to 0.4 eV and the anion's p down by up to 0.6 in the five where those were compared, while another choice of orbitals often changes a share by 10 to 60% of itself."}, "notes": ["Our DFT code projects the states on free atoms' orbitals, made orthogonal by Löwdin's method, and our own script averages over energy, so counts and shares are approximate.", "A shell's centre is the mean energy of the middle 80% of its filled states, over all its element's atoms, and its marks are the means around their 10% and 90% points. Its count includes its share of the bonds, so a formally empty shell has one too.", "What a shell has below the lowest energy that is counted, as in the 2s bands of N, O and F, is left out, so its count can be short.", "Energies are from the valence-band top, and states are counted down to −12 eV. A shell may have gaps between its marks, so its centre is a mean and needn't be a level. Weight in a distant band can pull a mark far out, and the centre too.", "The U lowers the filled states of the shell that it acts on and raises the empty ones, so these figures depend on its size.", "The shares of the highest filled and the lowest empty state are means over any states that are degenerate with them. Those within 0.3 eV can differ, since a flatter band nearby can outweigh that state.", "The rest of the states lies in shells that aren't named, such as most elements' outer s, or in no orbital, as between the atoms. Most metals' empty p shells aren't projected on, so their neighbours' counts and shares take in part of that weight.", "The remaining notes are on the crystal's structure and ground state.", "In our tests on oxides, the gap in r²SCAN with a U missed measured ones by 0.5 eV on average, and was about as often too wide as too narrow.", "r²SCAN+U can choose the wrong magnetic order, or give one to a crystal that really has none."], "caution": "The crystal's structure or ground state is in some doubt; see the notes after the results.", "structure": {"cell": {"a": 6.656, "b": 8.522, "c": 5.285, "beta": 101.14}, "sites": [["Co", "4g", 0, 0.3108, 0], ["Nb", "4i", 0.2558, 0, 0.3997], ["O", "2c", 0, 0, 0.5], ["O", "4i", 0.4404, 0, 0.7295], ["O", "8j", 0.227, 0.1825, 0.2118]], "relaxed_in": "r²SCAN+U (U = 2.3 eV on Co)", "starting_structure": "a guess, made by putting other elements into a known structure and scaling its cell"}, "values": {"filled_shells": {"Co 3d": {"electrons_per_atom": 7.1, "centre_eV": -2.61, "lower_mark_eV": -5.2, "upper_mark_eV": -0.3}, "Nb 4d": {"electrons_per_atom": 2.6, "centre_eV": -4.3, "lower_mark_eV": -5.7, "upper_mark_eV": -2.0}, "O 2p": {"electrons_per_atom": 4.9, "centre_eV": -3.12, "lower_mark_eV": -5.3, "upper_mark_eV": -1.1}}, "shares_within_0.3_eV_of_the_valence_band_top_percent": {"Co 3d": 65, "O 2p": 32, "Nb 4d": 1, "the rest": 1}, "shares_within_0.3_eV_of_the_conduction_band_bottom_percent": {"Nb 4d": 66, "O 2p": 14, "Co 3d": 13, "the rest": 7}, "shares_of_the_highest_filled_state_percent": {"Co 3d": 49, "O 2p": 49, "the rest": 1}, "shares_of_the_lowest_empty_state_percent": {"Nb 4d": 72, "O 2p": 14, "Co 3d": 3, "the rest": 11}}, "ground_state": {"method": "r²SCAN+U", "program": "our DFT code", "energy_above_hull_meV_per_atom": 84, "magnetic_order": "antiferromagnetic"}, "notes_on_the_results": {"notes": ["The remaining notes are on the crystal's structure and ground state.", "The electrons with a U may settle in several states, and this is the lowest that a search found in this cell."]}, "run_times": {"this_property": ["Our DFT code, r²SCAN+U single point with density of states (22 atoms, 60 k-points, 693-point k-mesh for the density of states, spin-polarised): 62 s on 16 vCPUs (AMD EPYC)."]}}